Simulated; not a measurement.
{"formula": "NiPd14Ga", "space_group": "Amm2", "property": "magnetocrystalline anisotropy and orbital moments", "method": {"name": "r²SCAN with spin–orbit coupling, in the projected form, by second variation, summed by tetrahedra", "program": "dft", "known_error": "On 20 ferromagnetic metals in our tests, given their measured structures and orders, it had the measured easy direction for 16 and the anisotropy constant within a factor of two for 10, but another order can reverse its sign. r²SCAN has no unique form for spins that can tilt. On 60 random magnets with small cells, in the DFT code but with smearing, older PAW data and coarser k-meshes, the spin–orbit part in its multicollinear form, which we trust less, differed from the projected form's by a median of 21%, and had the other sign for 6. In the projected form, second variation came within 10% of self-consistent runs for 56 of the 58 of those that had both."}, "notes": ["The anisotropy is for 0 K, and includes the dipolar energy. We haven't tested the orbital moments against measurements.", "An element's sites are numbered as they come in the structure.", "The remaining notes are on the crystal's structure and ground state.", "r²SCAN can give a metal moments that are too large, or that the real one lacks, and can choose the wrong order."], "caution": "Some of these results are doubtful; see the notes after them.", "values": {"anisotropy_constant_MJ_per_m3": 0.064, "anisotropy_energy_meV_per_magnetic_atom": 0.093, "easy_axis": "c", "hard_axis": "a", "direction_is_clear_of_the_k_point_error": false, "spin_magnetisation_T": 0.23, "orbital_moments_μB": {"spins along c": {"Ni": 0.068, "Pd1": 0.043, "Pd2": 0.036, "Pd3": 0.03, "Pd4": 0.04, "Pd5": 0.028, "Pd6": 0.043, "Pd7": 0.023}, "spins along b": {"Ni": 0.075, "Pd1": 0.044, "Pd2": 0.037, "Pd3": 0.037, "Pd4": 0.041, "Pd5": 0.016, "Pd6": 0.04, "Pd7": 0.025}}}, "structure": {"cell": {"a": 8.976, "b": 5.555, "c": 9.435}, "sites": [["Ni", "2a", 0, 0, 0], ["Pd", "2b", 0.5, 0, 0.1403], ["Pd", "2b", 0.5, 0, 0.6407], ["Pd", "4c", 0.2505, 0, 0.3124], ["Pd", "4c", 0.2503, 0, 0.8134], ["Pd", "4d", 0, 0.2505, 0.2494], ["Pd", "4e", 0.5, 0.2498, 0.3925], ["Pd", "8f", 0.2356, 0.2493, 0.5602], ["Ga", "2a", 0, 0, 0.4902]], "relaxed_in": "r²SCAN", "starting_structure": "a calculated one from the Alexandria database"}, "ground_state": {"method": "r²SCAN", "program": "dft", "energy_above_hull_meV_per_atom": 36, "magnetic_order": "ferromagnetic"}, "notes_on_the_results": {"notes": ["Spin–orbit coupling is added to the collinear state by second variation. In r²SCAN the spin moments within atomic spheres are Ni 1.20, Pd1 0.30, Pd2 0.30, Pd3 0.27, Pd4 0.29, Pd5 0.19, Pd6 0.35, Pd7 0.23 μB. The magnetic atoms are taken to be those of Ni.", "The easiest direction comes out as c. Spins along b cost 0.093 meV per magnetic atom more, and along a, the hardest, 0.291. The barrier between the first two is K = 0.064 MJ/m³, to within about 0.071 from the k-points and how they are summed. K is too near its error, so which direction is easier isn't settled.", "In meV per magnetic atom, the energy along b less that along c is made of +0.228 from spin–orbit coupling in second variation with smearing, −0.137 from removing the smearing and +0.003 from the dipolar fields between the atoms (without a sample's shape). Half the change in each element's spin–orbit energy is Ni +0.030, Pd +0.134, Ga −0.001. That splits what two elements cause together equally between them, and would add up to the first part if second order were exact. The shares leave out what removing the smearing adds, so they are at best a rough guide to which element causes the anisotropy.", "Orbital moments are means over a site's atoms, projected on orthogonalised (Löwdin) atomic orbitals, in second variation, and positive where parallel to the atom's spin.", "The anisotropy field 2|K|/M would be 0.70 T and the hardness 1.23, but no field, magnetic hardness or energy product is given as a value, since K's sign isn't settled.", "The dipolar part is summed over the spin density of the run without spin–orbit coupling. It leaves out each atom's field on itself, taking an atom to be all the points that lie nearest to it.", "In its projected form, r²SCAN sees the spin density only along the direction that is being tested, so a tilt of the spins away from that direction has no exchange field.", "The finest k-mesh has 4,860 points. The directions' energies are summed on it by tetrahedra, which have no smearing but converge more slowly with the k-mesh. The density, the spin and orbital moments and the elements' shares have a Gaussian smearing of 0.1 eV. The PAW data and the cutoff, of 528 eV, are the defaults of the DFT code."]}, "run_times": {"this_property": ["r²SCAN single point (16 atoms, 180 k-points, spin-polarised): 3.1 min on 8 vCPUs (Intel Xeon).", "NumPy and SciPy, dipolar sum over the spin density: 16 s on 8 vCPUs (Intel Xeon).", "r²SCAN single point with force-theorem magnetic anisotropy, continued from the converged state, 2 runs (16 atoms, 180 k-points, spin-polarised): 21 min (1,440-point k-mesh for the non-self-consistent bands) and 57 min (4,860-point k-mesh for the non-self-consistent bands) on 8 vCPUs (Intel Xeon).", "Together these used 11 vCPU-hours."]}}